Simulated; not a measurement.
{"formula": "Y3RuO7", "space_group": "Amm2", "property": "piezoelectric response", "method": {"name": "r²SCAN, from the Berry phases and stresses of strained cells, the Born charges and the vibrations at Γ, at 0 K, with those charges from Berry phases, and with the electronic permittivity in HSE06, in its magnetic order and averaged over that order's domains", "program": "dft", "known_error": "In our tests of r²SCAN on three crystals like wurtzite, d₃₃ was 2 to 20% from the measured one, and a soft crystal's coefficients, or those whose electrons' and atoms' parts largely cancel, can be much further off; none of those tests was on a magnet."}, "notes": ["Perturbation theory here doesn't take r²SCAN with spin, so the electronic permittivity, on which k² and g rest in part, is HSE06's. In our tests HSE06's electronic permittivity was 5% below the measured one in MnO, and 7 to 25% below PBEsol+U's in four oxides.", "The coefficients are the independent ones of one structural domain, in Voigt's notation, with x along a and y in the plane of a and b. e is for a held strain, and d for a free crystal. Both change sign in the inverted crystal.", "The remaining notes are on the crystal's structure and ground state.", "r²SCAN can choose the wrong magnetic order, or give one to a crystal that really has none."], "caution": "The crystal's structure or ground state is in some doubt; see the notes after the results.", "structure": {"cell": {"a": 7.319, "b": 10.437, "c": 7.344}, "sites": [["Y", "4c", 0.2477, 0, 0], ["Y", "4d", 0, 0.2228, 0.3244], ["Y", "4e", 0.5, 0.2297, 0.7377], ["Ru", "4c", 0.2514, 0, 0.5339], ["O", "2a", 0, 0, 0.4536], ["O", "2b", 0.5, 0, 0.6233], ["O", "4d", 0, 0.1344, 0.0525], ["O", "4e", 0.5, 0.1326, 0.0079], ["O", "8f", 0.2139, 0.1274, 0.7287], ["O", "8f", 0.289, 0.1305, 0.3552]], "relaxed_in": "r²SCAN", "starting_structure": "a guess, made by putting other elements into another crystal's structure, and relaxing or resizing it with learned potentials"}, "values": {"largest_longitudinal_e_C_per_m2": 3.28, "largest_longitudinal_d_pC_per_N": 31.9, "largest_shear_d_pC_per_N": 32.5, "size_of_hydrostatic_d_pC_per_N": 19.0, "largest_longitudinal_g_mV_m_per_N": 79.1, "largest_thickness_coupling_k2_percent": 21.3, "largest_shear_thickness_coupling_k2_percent": 19.8, "largest_clamped_film_e31f_C_per_m2": 2.74, "largest_harvesting_figure_GPa": 20.2, "e_C_per_m2": {"e15": 0.11, "e24": -0.09, "e31": 0.87, "e32": -0.83, "e33": -3.28}, "d_pC_per_N": {"d15": 1.5, "d24": -1.1, "d31": 9.9, "d32": 3.1, "d33": -31.9}, "elastic_constants_GPa": {"C11": 299, "C12": 127, "C13": 77.7, "C22": 293, "C23": 93.7, "C33": 136, "C44": 87.9, "C55": 74.5, "C66": 107}}, "ground_state": {"method": "r²SCAN", "program": "dft", "energy_above_hull_meV_per_atom": 0, "magnetic_order": "antiferromagnetic"}, "notes_on_the_results": {"notes": ["The longitudinal e is largest in size along c, at −3.28 C/m². Of that, +0.04 comes from the electrons with the atoms held, and −3.32 from the atoms' shifts, to which the vibration at 91 cm⁻¹ (82% Y and 11% O, by kinetic energy) gives −2.14.", "A plate's most nearly longitudinal thickness vibration has a coupling k² of up to 21.3%, with the plate's normal along c. Along it, the static permittivity with the cell held is 33.1, and the stiffness against stretching is 136 GPa. A shear thickness vibration's k² is up to 19.8%, with the normal along (x, y, z) = (0.55, 0.00, 0.83). Its motion is along (x, y, z) = (−0.69, 0.00, 0.73), with an e of 1.94 C/m² in size and a stiffness at zero field of 59.5 GPa. The static permittivity along that normal is 29.0.", "In a film that its substrate holds in the plane, the transverse coefficient e₃₁,f, which is the charge on its faces for a stretch in the plane, is up to 2.74 C/m² in size, with the film's normal along c. With that normal, e₃₁,f is +2.74 C/m² for a stretch along (x, y, z) = (1.00, 0.00, 0.00), against +1.44 for one across that. Of the +2.74, −0.15 comes from the electrons with the atoms held, and +2.89 from the atoms' shifts, to which the vibration at 91 cm⁻¹ (82% Y and 11% O, by kinetic energy) gives +1.82. The harvesting figure e₃₁,f²/ε is up to 20.2 GPa, with the normal along c, where the film's relative permittivity is 42.0.", "In size, the largest longitudinal d is 31.9 pC/N, along c. The largest voltage coefficient g of a plate with electrodes on its faces, which is d over the free crystal's permittivity, both along its normal, is 79.1 mV m/N, along c. The largest shear coefficient of any cut is 32.5 pC/N in size, with the field along (x, y, z) = (0.57, 0.00, 0.82), and the shear in a plane that contains the field. The hydrostatic coefficient, which is the polarisation that an equal pressure on all sides gives, is 19.0 pC/N in size. For a field along the polar axis, in whichever sense gives the larger result, the least of the three principal strain coefficients is −9.9 pC/N.", "For comparison, the crystal was relaxed again and calculated wholly in PBEsol, with a U of 3.5 eV on Ru. Its volume there is 1.6% smaller. Its gap on the k-mesh is then 1.11 eV. That gives a largest longitudinal e of 3.01 C/m² and d of 30.8 pC/N. That relaxation, and any run in PBEsol with phonons or Berry phases, count in this record's times, but not in its values.", "The remaining notes are on the crystal's structure and ground state.", "The crystal's relaxation began in space group Cmcm with 22 atoms in the primitive cell, and didn't keep that symmetry.", "The pattern of the opposed spins is in doubt, since the order that was lowest in rougher runs seems to lack a change of structure by which the ground state gained.", "Without a U, the gap in r²SCAN of a compound with moments on an open d shell can be several times too narrow.", "The ground state leaves out spin–orbit coupling, which is strong on Ru, and can change or remove the moments, and with them the order and any gap."]}, "run_times": {"this_property": ["r²SCAN finite-difference Γ-point phonons with their ground state (22 atoms, 72 k-points, spin-polarised): 27 min on 16 vCPUs (AMD EPYC).", "r²SCAN single point with Berry-phase polarisation, 86 runs (22 atoms, 180 k-points, spin-polarised): 43 to 63 s each on 16 vCPUs (AMD EPYC), summing to 70 min.", "HSE06 single point (22 atoms, 36 k-points, spin-polarised): 83 s on 16 vCPUs (AMD EPYC).", "HSE06 DFPT permittivity and Born charges with their ground state (22 atoms, 36 k-points, further k-points of its own for the field's response, spin-polarised): 21 min on 32 vCPUs (AMD EPYC).", "PBEsol+U single point, 3 runs (spin-polarised): from 29 s (22 atoms, 144 k-points) to 90 s (44 atoms, 81 k-points) on 16 vCPUs (AMD EPYC), summing to 2.5 min.", "PBEsol+U relaxation (44 atoms, 24 k-points, spin-polarised, 6 steps): 86 s on 16 vCPUs (AMD EPYC).", "PBEsol+U single point with band energies, 2 runs (22 atoms, 144 k-points, spin-polarised): 35 s (bands at 57 k-points) and 39 s (bands at 76 k-points) on 16 vCPUs (AMD EPYC).", "PBEsol+U DFPT Γ-point phonons, permittivity and Born charges with their ground state (22 atoms, 72 k-points, further k-points of its own for the field's response, spin-polarised): 5.1 min on 16 vCPUs (AMD EPYC).", "PBEsol+U single point with Berry-phase polarisation, 7 runs (22 atoms, 180 k-points, spin-polarised): 27 to 45 s each on 16 vCPUs (AMD EPYC), summing to 4.0 min.", "Together these used 41 vCPU-hours."]}}